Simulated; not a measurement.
{"formula": "Sc6NiCu5", "space_group": "Cmmm", "property": "relaxed structure and formation energy", "method": {"name": "r²SCAN", "program": "dft", "known_error": "On alloys and other crystals with few anions or none in our tests, it missed measured formation enthalpies by 0.05 eV per atom and volumes by 1.5% on average. Its competing phases and elements may have used any of our builds. Put on one zero, their energies agreed within 0.13 meV per atom in nine of ten, but about one magnetic run in fifty ended in another state."}, "notes": ["A learned potential took the relaxation's first steps, and DFT finished it. No distortion of lower symmetry was looked for, except any that an order of spins or orbitals brings, so the crystal may be unstable against one.", "The hull is built from a list of measured and predicted phases of these elements, in the same method. Most of those were relaxed by a learned potential and then loosely by DFT, which in a few left the potential's cell as it was.", "In our tests the cohesive energies of 22 transition metals missed by 0.4 eV per atom on average, and a compound carries its elements' errors in proportion.", "The states at the Fermi level are averaged over about 0.1 eV.", "A label such as Sc1 counts that element's sites, in the structure's order.", "The formation energy is relative to hcp Sc (ferromagnetic in r²SCAN, unlike the real metal; the moments lower that metal by about 40 meV per Sc atom), ferromagnetic fcc Ni and fcc Cu.", "Our list of phases has no other structure of this formula, so none was compared."], "structure": {"cell": {"a": 4.551, "b": 13.652, "c": 6.456}, "sites": [["Sc", "4k", 0, 0, 0.2458], ["Sc", "8n", 0, 0.3353, 0.2479], ["Ni", "2b", 0.5, 0, 0], ["Cu", "2c", 0.5, 0, 0.5], ["Cu", "4i", 0, 0.1665, 0], ["Cu", "4j", 0, 0.1667, 0.5]], "relaxed_in": "r²SCAN", "before_relaxation": {"source": "a calculated one from the Alexandria database", "space_group": "Cmmm", "cell": {"a": 4.574, "b": 13.779, "c": 6.495}, "sites": [["Sc", "4k", 0, 0, 0.2451], ["Sc", "8n", 0, 0.3358, 0.2479], ["Ni", "2b", 0.5, 0, 0], ["Cu", "2c", 0.5, 0, 0.5], ["Cu", "4i", 0, 0.1681, 0], ["Cu", "4j", 0, 0.1669, 0.5]]}}, "values": {"formation_energy_eV_per_atom": -0.303, "energy_above_hull_meV_per_atom": 0, "cohesive_energy_eV_per_atom": 4.33, "band_gap_eV": 0.0, "states_at_fermi_level_per_eV_per_atom": 0.62, "unenhanced_sommerfeld_coefficient_mJ_per_K2_per_mol_of_atoms": 1.46, "density_g_per_cm3": 5.35, "volume_Å3_per_atom": 16.71, "magnetic_order": "none", "dimensions_of_bonding": 3, "is_polar": false, "nearest_neighbours_Å": {"Sc–Ni": 2.76, "Sc–Cu": 2.77}, "neighbours": {"Sc1": "6 Cu (2 at 2.77 and 4 at 2.81 Å), 2 Ni at 2.77 Å and 6 Sc (1 at 3.17, 4 at 3.20 and 1 at 3.28 Å)", "Sc2": "1 Ni at 2.76 Å, 7 Cu at 2.78 to 2.82 Å and 6 Sc (3 at 3.20 and 3 at 3.26 Å)", "Ni": "8 Sc (4 at 2.76 and 4 at 2.77 Å) and 6 Cu (4 at 3.22 and 2 at 3.23 Å)", "Cu1": "8 Sc (4 at 2.78 and 4 at 2.81 Å), 4 Cu at 3.22 Å and 2 Ni at 3.23 Å", "Cu2": "8 Sc (2 at 2.77, 4 at 2.78 and 2 at 2.81 Å), 2 Ni at 3.22 Å and 4 Cu (2 at 3.22 and 2 at 3.23 Å)", "Cu3": "8 Sc (4 at 2.80, 2 at 2.81 and 2 at 2.82 Å) and 6 Cu (4 at 3.22 and 2 at 3.23 Å)"}, "lowest_mixture_of_other_formulas": [{"formula": "ScCu", "space_group": "Pm-3m", "share_of_atoms": 0.75, "formation_energy_eV_per_atom": -0.27, "structure_is_from": "the Materials Project"}, {"formula": "Sc3Ni2Cu", "space_group": "P4/mmm", "share_of_atoms": 0.25, "formation_energy_eV_per_atom": -0.402, "structure_is_from": "Alexandria"}], "energy_above_that_mixture_meV_per_atom": 0}, "notes_on_the_results": {"notes": ["The relaxed crystal is itself among the listed phases, one from Alexandria.", "No lower state came from starting with parallel spins."]}, "run_times": {"relaxation_and_ground_state": ["The learned potential PET-OMat, first guess at the structure, which DFT may not use (12 atoms): 8 s on 4 vCPUs (AMD EPYC).", "r²SCAN single point, 5 runs (12 atoms): from 17 s (160 k-points, light settings) to 56 s (432 k-points) on 4 vCPUs, summing to 2.8 min.", "r²SCAN relaxation, 2 runs (12 atoms, 4 steps): 14 s (192 k-points) and 15 s (432 k-points) on 16 vCPUs (AMD EPYC).", "r²SCAN single point with band energies (12 atoms, 216 k-points, bands at 214 k-points): 13 s on 16 vCPUs (AMD EPYC).", "Together these used 23 vCPU-minutes."]}}